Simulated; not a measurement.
{"formula": "MoCrGaC", "space_group": "P-6m2", "property": "electric field gradients and quadrupole couplings", "method": {"name": "r²SCAN", "program": "dft", "known_error": "In our tests on 74 crystals, none a known magnet or with a U, 83 quadrupole couplings lay typically 10% from the measured ones, but small ones can be far off, and in four salts with nearly degenerate d orbitals Fe's Mössbauer splittings were mostly 1.6 to 3 times too large."}, "notes": ["The gradients are for atoms at rest. Vzz is the tensor's principal value of largest size. A coupling is the size of eQVzz/h, for the isotope's tabulated quadrupole moment Q (Stone, IAEA, INDC(NDS)-0833, 2021). A site's number counts its element's sites in the structure's order.", "The gradients are those of the magnetic state, whose order, uneven filling of the orbitals or slight distortion can give a site a gradient or an asymmetry that the structure's symmetry forbids. Where it makes a site's atoms differ, the largest is given. An NQR line leaves out the hyperfine field of that order, which would split it.", "The remaining notes are on the crystal's structure and ground state.", "r²SCAN puts the magnetic metals Cr, Fe and Co too low in energy beside many of their compounds, so one that has been made can seem unstable, most of all where that element is among its competing phases.", "r²SCAN can give a metal moments that are too large, or that the real one lacks, and can choose the wrong order."], "caution": "Some of these results are doubtful; see the notes after them.", "values": {"sites": {"Mo": {"Vzz_1e21_V_per_m2": 3.06, "asymmetry": 0.0, "isotope": "95Mo", "quadrupole_coupling_size_MHz": 1.63, "highest_NQR_line_MHz": 0.489}, "Cr": {"Vzz_1e21_V_per_m2": 2.0, "asymmetry": 0.0, "isotope": "53Cr", "quadrupole_coupling_size_MHz": 7.24, "highest_NQR_line_MHz": 3.62}, "Ga1": {"Vzz_1e21_V_per_m2": -14.5, "asymmetry": 0.0, "Vzz_axis": "along c", "isotope": "69Ga", "quadrupole_coupling_size_MHz": 60.0, "highest_NQR_line_MHz": 30.0}, "Ga2": {"Vzz_1e21_V_per_m2": -13.2, "asymmetry": 0.0, "Vzz_axis": "along c", "isotope": "69Ga", "quadrupole_coupling_size_MHz": 54.5, "highest_NQR_line_MHz": 27.2}, "C": {"Vzz_1e21_V_per_m2": 0.07, "asymmetry": 0.0}}}, "structure": {"cell": {"a": 2.991, "c": 12.916}, "sites": [["Mo", "2g", 0, 0, 0.3347], ["Cr", "2h", "1/3", "2/3", 0.16], ["Ga", "1a", 0, 0, 0], ["Ga", "1d", "1/3", "2/3", 0.5], ["C", "2i", "2/3", "1/3", 0.2382]], "relaxed_in": "r²SCAN", "starting_structure": "a calculated one, made by putting other elements into a structure from the Materials Project or the Crystallography Open Database and relaxing it with the learned potential PET-OMat"}, "ground_state": {"method": "r²SCAN", "program": "dft", "energy_above_hull_meV_per_atom": 10, "magnetic_order": "ferromagnetic", "kind_of_order_is_decided_in_this_method": false}, "notes_on_the_results": {"notes": ["By Löwdin's projections, Ga1's p orbital along the axis of Vzz holds 1.00 electrons, and the two across it 0.62 each on average; Ga2's p orbital along the axis of Vzz holds 0.96 electrons, and the two across it 0.63 each on average. These counts move charge from anions to cations, so they compare only between sites with like neighbours, and to about 0.03 electron. In our tests such counts followed large changes of a gradient, but not always those of about 10%.", "At Mo, Cr and C, a coarser mesh of k-points may change the gradient by up to a quarter, or by 0.04 × 10²¹ V/m² where it is small.", "The remaining notes are on the crystal's structure and ground state.", "The magnetic order is undecided, since the lowest states are too close to rank with confidence."]}, "run_times": {"this_property": ["r²SCAN single point with electric field gradients, 2 runs (8 atoms, spin-polarised): 31 s (2,205 k-points) and 67 s (5,103 k-points) on 16 vCPUs (AMD EPYC).", "r²SCAN single point (8 atoms, 1,296 k-points, spin-polarised): 1.7 min on 4 vCPUs (AMD EPYC).", "Together these used 33 vCPU-minutes."]}}